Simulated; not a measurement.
{"formula": "CaAg3Al", "space_group": "P6_3/mmc", "property": "plasma frequency and Fermi velocity", "method": {"name": "r²SCAN", "program": "The DFT code and BoltzTraP2 26.3.1", "known_error": "In our tests on 28 metals, its plasma frequencies missed the measured ones by 13% in the median and were mostly too high, most of all in the magnets Fe and FeSn, at 1.7 and 2.6 times the measured."}, "notes": ["BoltzTraP2 interpolated the bands from 1360 irreducible k-points. The sums over the Fermi surface are at 300 K, without spin–orbit coupling. The plasma frequency is Drude's, unscreened. All electrons are taken to have one mean free path λ, which isn't calculated. Correlations that make electrons heavier are left out."], "structure": {"cell": {"a": 6.62, "c": 5.524}, "sites": [["Ca", "2c", "1/3", "2/3", 0.25], ["Ag", "6h", 0.8062, 0.6124, 0.25], ["Al", "2a", 0, 0, 0]], "relaxed_in": "r²SCAN", "starting_structure": "a calculated one from the Alexandria database"}, "values": {"plasma_frequency_eV": 4.31, "rms_fermi_velocity_1e5_m_per_s": 6.46, "resistivity_times_mean_free_path_1e-16_ohm_m2": 18.0, "lowest_plasma_frequency_eV": 3.97, "highest_plasma_frequency_eV": 4.94, "resistivity_times_mean_free_path_along_best_axis_1e-16_ohm_m2": 14.3, "resistivity_times_mean_free_path_along_worst_axis_1e-16_ohm_m2": 20.6}, "ground_state": {"method": "r²SCAN", "program": "dft", "energy_above_hull_meV_per_atom": 91, "magnetic_order": "none"}, "notes_on_the_results": {"notes": ["The plasma frequency is 3.97 eV in the ab plane and 4.94 along c, with a root mean square of 4.31. On their own k-mesh, these sums have 0.36 states per eV and atom at the Fermi level.", "The resistivity times λ is 20.6 × 10⁻¹⁶ Ω m² in the ab plane and 14.3 along c, with a harmonic mean of 18.0."]}, "run_times": {"this_property": ["r²SCAN single point with band energies (10 atoms, 252 k-points, bands at 40 k-points): 19 s on 4 vCPUs (Intel Xeon).", "r²SCAN single point with band energies, 9 runs (10 atoms, 252 k-points): from 9 s (bands at 98 k-points) to 20 s (bands at 572 k-points) on 16 vCPUs, summing to 2.0 min.", "BoltzTraP2, band interpolation and Boltzmann transport, 5 runs (10 atoms, 6 bands): from 8 s (40 irreducible k-points) to 19 s (1,360 irreducible k-points) on 4 vCPUs (AMD EPYC), summing to 60 s.", "Together these used 38 vCPU-minutes."]}}